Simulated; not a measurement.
{"formula": "Sr3Ge2O7", "space_group": "I4/mmm", "property": "phonon spectrum", "method": {"name": "harmonic phonons by finite displacements in r²SCAN", "program": "The DFT code for the forces and phonopy 4.13 for the interpolation, with our own scripts for the force constants and sums", "known_error": "In our tests of r²SCAN on insulators without moments, the highest optical frequency at Γ, without any longitudinal shift, was typically 1.3% from the measured one (91 crystals) and the entropy at 298 K 1.2% (62), with nine in ten within about 6 and 4%, but one soft polar mode was 30% too low."}, "notes": ["The force constants are from frozen waves at 10 distinct wavevectors, on a superlattice that is at least 10 Å across.", "The LO–TO splitting is from Born charges and ε∞ found by perturbation theory with r²SCAN.", "The optical frequencies at Γ are without the shift of the longitudinal modes.", "The sums over the modes are given whether or not the crystal survives to each temperature, and leave out anharmonicity and thermal expansion.", "An instability between the calculated wavevectors could be missed, as could a weak one to a uniform strain.", "The Debye temperature is that of a Debye spectrum with the same mean frequency, and can lie far from the usual one, which rests on the sound waves.", "The dispersion's lines are in the reciprocal axes of the conventional cell, and run from Γ up to the wave that doubles the primitive cell. At ζ = 0 the longitudinal modes have their shift for that direction.", "Wavevectors q are in the reciprocal axes of the conventional cell.", "The remaining notes are on the crystal's structure and ground state.", "The gap in r²SCAN is typically 20 to 30% too narrow, by our tests."], "values": {"has_imaginary_modes": false, "highest_frequency_cm-1": 784, "optical_frequencies_at_gamma_cm-1": [105, 105, 124, 124, 178, 178, 178, 183, 183, 189, 201, 239, 272, 272, 291, 291, 304, 304, 315, 315, 316, 316, 322, 336, 364, 491, 558, 606, 610, 610, 611, 611, 679], "highest_longitudinal_frequency_at_gamma_cm-1": 715, "frequencies_at_zone_boundary_cm-1": {"q = (0, 0, 1)": [51, 51, 81, 81, 99, 120, 132, 132, 179, 179, 182, 182, 202, 208, 260, 275, 275, 287, 287, 307, 307, 310, 310, 320, 320, 321, 337, 483, 492, 598, 610, 610, 611, 611, 648, 714], "q = (1/2, 1/2, 0)": [119, 126, 136, 139, 140, 143, 146, 155, 159, 159, 164, 172, 182, 215, 229, 240, 272, 281, 312, 360, 361, 395, 400, 407, 413, 414, 414, 422, 436, 437, 459, 471, 506, 555, 763, 784], "q = (1/2, 0, 1/2)": [122, 122, 128, 131, 132, 141, 150, 155, 162, 177, 193, 196, 225, 237, 260, 274, 289, 296, 308, 315, 331, 331, 342, 349, 391, 397, 424, 462, 476, 501, 524, 565, 608, 609, 709, 743]}, "dispersion_cm-1": {"(ζ, 0, 0)": {"ζ = 0": [0, 0, 0, 105, 105, 124, 124, 178, 178, 183, 183, 189, 191, 201, 239, 272, 291, 291, 300, 304, 314, 315, 316, 316, 322, 336, 364, 490, 491, 558, 606, 610, 611, 611, 679, 706], "ζ = 1/2": [122, 122, 128, 128, 135, 144, 145, 157, 162, 177, 194, 196, 224, 238, 259, 274, 289, 296, 308, 315, 331, 331, 342, 349, 393, 394, 425, 459, 484, 494, 526, 565, 608, 609, 709, 743], "ζ = 1": [51, 51, 81, 81, 99, 120, 132, 132, 179, 179, 182, 182, 202, 208, 260, 275, 275, 287, 287, 307, 307, 310, 310, 320, 320, 321, 337, 483, 492, 598, 610, 610, 611, 611, 648, 714]}, "(ζ, ζ, 0)": {"ζ = 0": [0, 0, 0, 105, 105, 124, 124, 178, 178, 183, 183, 189, 191, 201, 239, 272, 291, 291, 300, 304, 314, 315, 316, 316, 322, 336, 364, 490, 491, 558, 606, 610, 611, 611, 679, 706], "ζ = 1/4": [99, 113, 119, 134, 138, 141, 146, 154, 174, 202, 203, 205, 207, 214, 242, 250, 257, 267, 295, 306, 318, 324, 364, 379, 385, 408, 411, 467, 492, 499, 539, 541, 543, 561, 744, 762], "ζ = 1/2": [119, 126, 136, 139, 140, 143, 146, 155, 159, 159, 164, 172, 182, 215, 229, 240, 272, 281, 312, 360, 361, 395, 400, 407, 413, 414, 414, 422, 436, 437, 459, 471, 506, 555, 763, 784]}, "(0, 0, ζ)": {"ζ = 0": [0, 0, 0, 105, 105, 124, 124, 178, 178, 178, 183, 183, 189, 225, 239, 272, 272, 291, 291, 304, 304, 315, 315, 316, 316, 322, 336, 483, 491, 606, 610, 610, 611, 611, 641, 715], "ζ = 1/2": [32, 32, 56, 94, 94, 129, 129, 154, 179, 179, 183, 183, 201, 211, 252, 273, 273, 289, 289, 305, 305, 312, 312, 319, 319, 322, 337, 483, 492, 602, 610, 610, 611, 611, 645, 715], "ζ = 1": [51, 51, 81, 81, 99, 120, 132, 132, 179, 179, 182, 182, 202, 208, 260, 275, 275, 287, 287, 307, 307, 310, 310, 320, 320, 321, 337, 483, 492, 598, 610, 610, 611, 611, 648, 714]}}, "density_of_states": {"bin_width_cm-1": 40, "percent_of_modes": [0, 1, 5, 15, 10, 10, 7, 9, 8, 6, 5, 4, 5, 4, 4, 2, 0, 1, 3, 1]}, "mean_frequency_cm-1": 322, "mean_frequency_by_element_cm-1": {"Sr": 154, "Ge": 274, "O": 407}, "debye_temperature_of_the_mean_frequency_K": 618, "widest_gap_cm-1": 30, "branch_groups": [{"branches": 34, "range_cm-1": [0, 611], "kinetic_energy_percent": {"O": 56, "Sr": 26, "Ge": 17}}, {"branches": 2, "range_cm-1": [641, 784], "kinetic_energy_percent": {"O": 96}}], "zero_point_energy_meV_per_atom": 59.9, "vibrational_free_energy_meV_per_atom": {"50 K": 60, "100 K": 58, "200 K": 49, "298 K": 32, "600 K": -59, "1000 K": -235}, "vibrational_entropy_J_per_K_mol_atoms": {"50 K": 0.9, "100 K": 4.6, "200 K": 13.3, "298 K": 20.6, "600 K": 36.0, "1000 K": 48.2}, "isochoric_heat_capacity_J_per_K_mol_atoms": {"50 K": 2.6, "100 K": 8.6, "200 K": 16.4, "298 K": 20.0, "600 K": 23.5, "1000 K": 24.4}, "isochoric_specific_heat_at_298_K_J_per_g_K": 0.462, "mean_on_site_force_constant_N_per_m": {"Sr": 139, "Ge": 374, "O": 182}, "rms_displacement_along_one_axis_at_298_K_Å": {"Sr": 0.069, "Ge": 0.053, "O": 0.078}, "rms_displacement_along_one_axis_at_0_K_Å": {"Sr": 0.037, "Ge": 0.032, "O": 0.056}, "rms_displacement_by_axis_at_298_K_Å": {"Sr": {"c": 0.064, "perpendicular to c": 0.071}, "Ge": {"c": 0.054, "perpendicular to c": 0.052}, "O": {"c": 0.078, "perpendicular to c": 0.079}}}, "structure": {"cell": {"a": 3.823, "c": 19.938}, "sites": [["Sr", "2a", 0, 0, 0], ["Sr", "4e", 0, 0, 0.1838], ["Ge", "4e", 0, 0, 0.404], ["O", "2b", 0, 0, 0.5], ["O", "4e", 0, 0, 0.3094], ["O", "8g", 0, 0.5, 0.0947]], "relaxed_in": "r²SCAN", "starting_structure": "a calculated one from the Open Quantum Materials Database"}, "ground_state": {"method": "r²SCAN", "program": "dft", "energy_above_hull_meV_per_atom": 76, "magnetic_order": "none"}, "notes_on_the_results": {"notes": ["The zone's boundary is listed only where a wave doubles the cell. The softest mode there has 48% of its kinetic energy on Sr, 31% on Ge and 21% on O, and moves the atoms mostly perpendicular to c. Sr moves furthest."]}, "run_times": {"this_property": ["r²SCAN single point (12 atoms, 256 k-points): 18 s on 4 vCPUs (Intel Xeon).", "r²SCAN single point, 75 runs: from 6 s (12 atoms, 256 k-points) to 96 s (48 atoms, 64 k-points) on 16 vCPUs, summing to 50 min.", "r²SCAN DFPT permittivity and Born charges with their ground state (12 atoms, 100 k-points, further k-points of its own for the field's response): 18 s on 4 vCPUs (AMD EPYC 9R45).", "phonopy, phonon spectrum and thermal properties from given force constants (12 atoms): 4 s on 4 vCPUs (AMD EPYC).", "phonopy, phonon density of states from given force constants (12 atoms): 3 s on 4 vCPUs (AMD EPYC).", "phonopy, phonon dispersion from given force constants (12 atoms): 2 s on 4 vCPUs (AMD EPYC).", "Together these used 13 vCPU-hours."]}}